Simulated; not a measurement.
{"formula": "BaMgAg2In2", "space_group": "P-3m1", "property": "electric field gradients and quadrupole couplings", "method": {"name": "r²SCAN", "program": "dft", "known_error": "In our tests on 74 crystals, 83 quadrupole couplings of various elements lay typically 10% from the measured ones, and within 25% four times in five, though small ones can be far off."}, "notes": ["The gradients are for atoms at rest. Vzz is the tensor's principal value of largest size. A coupling is the size of eQVzz/h, for the isotope's tabulated quadrupole moment Q (Stone, IAEA, INDC(NDS)-0833, 2021).", "Spin–orbit coupling is left out, which can move the gradients at and beside In. In our tests it moved some heavy elements' by next to nothing, and Bi's in Bi₂Se₃ by over half."], "caution": "Some of these results are doubtful; see the notes after them.", "structure": {"cell": {"a": 4.759, "c": 8.145}, "sites": [["Ba", "1a", 0, 0, 0], ["Mg", "1b", 0, 0, 0.5], ["Ag", "2d", "1/3", "2/3", 0.3434], ["In", "2d", "1/3", "2/3", 0.7029]], "relaxed_in": "r²SCAN", "starting_structure": "a calculated one from the Alexandria database"}, "values": {"sites": {"Ba": {"Vzz_1e21_V_per_m2": -4.44, "asymmetry": 0.0, "isotope": "137Ba", "quadrupole_coupling_size_MHz": 25.4, "highest_NQR_line_MHz": 12.7}, "Mg": {"Vzz_1e21_V_per_m2": 0.72, "asymmetry": 0.0, "isotope": "25Mg", "quadrupole_coupling_size_MHz": 3.47, "highest_NQR_line_MHz": 1.04}, "Ag": {"Vzz_1e21_V_per_m2": 2.24, "asymmetry": 0.0}, "In": {"Vzz_1e21_V_per_m2": 5.64, "asymmetry": 0.0, "Vzz_axis": "along c (towards a neighbouring Ag)", "isotope": "115In", "quadrupole_coupling_size_MHz": 105, "highest_NQR_line_MHz": 17.6}}}, "ground_state": {"method": "r²SCAN", "program": "dft", "energy_above_hull_meV_per_atom": 64, "magnetic_order": "none"}, "notes_on_the_results": {"notes": ["By Löwdin's projections, In's p orbital along the axis of Vzz holds 0.87 electrons, and the two across it 0.94 each on average. These counts move charge from anions to cations, so they compare only between sites with like neighbours, and to about 0.03 electron. In our tests an imbalance of under 0.2 electron followed the gradient poorly.", "At Ba, Mg and Ag, a coarser mesh of k-points may change the gradient by up to a quarter, or by 0.04 × 10²¹ V/m² where it is small."]}, "run_times": {"this_property": ["r²SCAN single point with electric field gradients (6 atoms, 2,890 k-points): 11 s on 16 vCPUs (AMD EPYC).", "r²SCAN single point with electric field gradients (6 atoms, 1,536 k-points): 23 s on 4 vCPUs (AMD EPYC).", "r²SCAN single point (6 atoms, 648 k-points): 19 s on 4 vCPUs (AMD EPYC).", "Together these used 5.7 vCPU-minutes."]}}